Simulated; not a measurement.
{"formula": "Zr2NiP", "space_group": "Amm2", "property": "electric field gradients and quadrupole couplings", "method": {"name": "r²SCAN", "program": "our DFT code", "known_error": "In our tests on 74 crystals, 83 quadrupole couplings of various elements lay typically 10% from the measured ones, and within 25% four times in five, though small ones can be far off."}, "notes": ["The gradients are for atoms at rest. Vzz is the tensor's principal value of largest size. A coupling is the size of eQVzz/h, for the isotope's tabulated quadrupole moment Q (Stone, IAEA, INDC(NDS)-0833, 2021). A site's number counts its element's sites in the structure's order.", "The gradient at Ni is less sure than the known error says. In our repeats of gradients over 0.3 × 10²¹ V/m² that passed our other checks, our DFT code's and VASP's sizes differed by over a quarter at 17 of 48 sites of Ni and 12 of 44 of Ir, against 4% of all others."], "caution": "Some of these results are doubtful; see the notes after them.", "values": {"sites": {"Zr1": {"Vzz_1e21_V_per_m2": -5.53, "asymmetry": 0.1, "isotope": "91Zr", "quadrupole_coupling_size_MHz": 23.5, "highest_NQR_line_MHz": 7.05}, "Zr2": {"Vzz_1e21_V_per_m2": 5.34, "asymmetry": 0.65, "isotope": "91Zr", "quadrupole_coupling_size_MHz": 22.7, "highest_NQR_line_MHz": 6.37}, "Ni": {"Vzz_1e21_V_per_m2": 2.92, "asymmetry": 0.75, "Vzz_axis": "along b", "isotope": "61Ni", "quadrupole_coupling_size_MHz": 11.4, "highest_NQR_line_MHz": 6.23}, "P": {"Vzz_1e21_V_per_m2": -1.2, "asymmetry": 0.94}}}, "structure": {"cell": {"a": 3.668, "b": 3.671, "c": 9.917}, "sites": [["Zr", "2a", 0, 0, 0], ["Zr", "2b", 0.5, 0, 0.2941], ["Ni", "2a", 0, 0, 0.715], ["P", "2b", 0.5, 0, 0.5753]], "relaxed_in": "r²SCAN", "starting_structure": "a calculated one from the Alexandria database"}, "ground_state": {"method": "r²SCAN", "program": "our DFT code", "energy_above_hull_meV_per_atom": 17, "magnetic_order": "none"}, "notes_on_the_results": {"notes": ["By Löwdin's projections, Ni's d orbitals hold 8.82 electrons, and dxy + dx²−y² − (dxz + dyz)/2 − dz² is +0.01, with z along the axis of Vzz. These counts move charge from anions to cations, so they compare only between sites with like neighbours, and to about 0.03 electron. A positive imbalance makes Vzz more positive, but uneven p orbitals, which aren't counted, often outweigh it.", "At Zr1, Zr2 and P, a coarser mesh of k-points may change the gradient by up to a quarter, or by 0.04 × 10²¹ V/m² where it is small.", "Where the asymmetry is near 1, Vzz's sign and axis say little.", "The remaining notes are on the crystal's structure and ground state.", "The crystal lies 17 meV per atom above another structure of this formula, one from the Materials Project in space group P2_1/m."]}, "run_times": {"this_property": ["Our DFT code, r²SCAN single point with electric field gradients, 2 runs (4 atoms): 19 s (5,760 k-points) and 45 s (15,210 k-points) on 16 vCPUs (AMD EPYC).", "Our DFT code, r²SCAN single point (4 atoms, 3,234 k-points): 44 s on 4 vCPUs (Intel Xeon).", "Together these used 20 vCPU-minutes."]}}